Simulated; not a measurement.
{"material": "Cd₀.₇₅Mg₀.₂₅S/Si₀.₀₆₂₅Ge₀.₉₃₇₅ on MgS₀.₉₃₇₅Te₀.₀₆₂₅(110)", "family": "junctions between semiconductors of different families", "design": {"substrate": "MgS0.9375Te0.0625", "face": "110", "first": "Cd0.75Mg0.25S", "second": "Si0.0625Ge0.9375"}, "junction": "Cd₀.₇₅Mg₀.₂₅S/Si₀.₀₆₂₅Ge₀.₉₃₇₅ on MgS₀.₉₃₇₅Te₀.₀₆₂₅(110)", "substrate": "MgS0.9375Te0.0625", "face": "110", "method": "VASP. Each layer is strained to the substrate's lattice and relaxed in r²SCAN+rVV10. Its band edges are HSE06's, plus the shift that spin–orbit coupling gives the valence edge in r²SCAN. A superlattice of the two, relaxed in r²SCAN, lines them up. An alloy's conduction edge is the centre of its lowest unfolded valley. Its valence edge comes from the centre of its cell's three top levels, split again by the standard three-band formula, with its parents' calculated splitting under this strain and the cell's own strength of spin–orbit coupling.", "check_against_measurements": {"summary": "Against 14 measured junctions between families, the barrier for holes missed by 0.38 eV on average and by up to 0.75. Ten have germanium or its tin alloy as one side, six of them from one laboratory, and all ten steps came out too large in size. Only two join a III–V to a II–VI, and both came out about 0.2 eV too small. The other two, with silicon and copper chloride, came out 0.6 eV too small, and silicon-rich layers were left out of these rules after that was seen. Ten were measured on (001), where the offset depends on the interface's make-up, and all were calculated on (110). Barriers for electrons missed by 0.34 on average, their changes were no better than predicting none, and the gaps weren't scored.", "properties": {"barrier for holes": {"bar": "missed, with values 0.38 eV off on average against a bar of 0.34, though its error in a change is 0.17 where predicting no change has 0.49", "least_change_taken_as_resolved": "0.65 eV"}}, "failed": {"barrier for electrons": "an error in a change of 0.34 eV, against a bar of 0.17 and 0.33 for predicting no change"}}, "limits": "The atoms are at rest and the interfaces abrupt. Each layer is taken as coherent and uniform, whether or not it could be grown so. This method's gaps are mostly too small, by up to about 0.3 eV in cubic III–V compounds, 0.5 in cubic II–VI ones and 0.9 in ZnO, so it can close a narrow gap that is really open. Real interfaces between families mix and dope each other, which is left out. Against the centre of the top levels in cells of 256 atoms, in r²SCAN without spin–orbit coupling, an alloy's valence edge was mostly within 0.04 eV, but up to 0.12 too low in alloys of very unlike anions, whose highest, partly localised level lay up to 0.18 above it. The small cell also mixes the valleys, so the conduction edge can lie 0.3 eV above the cell's lowest level, and is then uncertain by about 0.1.", "definition": "A barrier is the step in energy that a carrier meets in passing from the first layer into the second, as the mean of the superlattice's two interfaces. For electrons it is the second layer's conduction edge less the first's, and for holes the first layer's valence edge less the second's.", "barriers_eV": {"HSE06": {"electrons": 0.074, "holes": -2.012}, "HSE06 with spin–orbit coupling": {"electrons": 0.074, "holes": -2.066}}, "alignment_as_calculated": "of type II, with electrons in the first layer and holes in the second, whose edges lie 0.51 eV apart (within the method's error of touching), though its smaller barrier is near enough to zero for the method's error to change the type", "first_layer": {"material": "Cd0.75Mg0.25S", "cell": "one special quasirandom structure of 32 atoms", "unstrained_a_by_Vegards_law_A": 5.809, "mean_strain_in_plane_percent": -1.93, "strain_along_growth_axis_percent": 2.04, "mean_tensile_stress_in_plane_GPa": -1.6, "mean_bond_lengths_A": {"Cd–S": 2.525, "Mg–S": 2.434}, "band_gap_eV": {"HSE06": 2.581, "HSE06 with spin–orbit coupling": 2.575}, "HSE06_valleys_above_conduction_edge_eV": {"Γ": [0.0], "X": [1.86, 1.87, 1.69], "L": [1.93, 1.94, 1.7, 1.69], "Δ": [1.99, 2.0, 1.82]}, "splitting_of_top_two_valence_bands_from_its_parents_under_this_strain_eV": 0.051, "small_cells_own_highest_level_above_the_valence_edge_eV": 0.024, "structure_before_relaxing": {"cell_A": [[8.057, 0.0, 0.0], [0.0, 11.394, 0.0], [0.0, 0.0, 8.312]], "symbols": ["Cd", "S", "Cd", "S", "Cd", "S", "Cd", "S", "Cd", "S", "Cd", "S", "Mg", "S", "Mg", "S", "Cd", "S", "Cd", "S", "Mg", "S", "Cd", "S", "Cd", "S", "Cd", "S", "Mg", "S", "Cd", "S"], "positions_A": [[0.0, 0.0, 1.039], [0.0, 1.424, 3.117], [2.014, 2.848, 3.117], [2.014, 4.273, 1.039], [0.0, 0.0, 5.195], [0.0, 1.424, 7.273], [2.014, 2.848, 7.273], [2.014, 4.273, 5.195], [0.0, 5.697, 1.039], [0.0, 7.121, 3.117], [2.014, 8.546, 3.117], [2.014, 9.97, 1.039], [0.0, 5.697, 5.195], [0.0, 7.121, 7.273], [2.014, 8.546, 7.273], [2.014, 9.97, 5.195], [4.028, 0.0, 1.039], [4.028, 1.424, 3.117], [6.043, 2.848, 3.117], [6.043, 4.273, 1.039], [4.028, 0.0, 5.195], [4.028, 1.424, 7.273], [6.043, 2.848, 7.273], [6.043, 4.273, 5.195], [4.028, 5.697, 1.039], [4.028, 7.121, 3.117], [6.043, 8.546, 3.117], [6.043, 9.97, 1.039], [4.028, 5.697, 5.195], [4.028, 7.121, 7.273], [6.043, 8.546, 7.273], [6.043, 9.97, 5.195]]}, "structure_after_relaxing": {"cell_A": [[8.057, 0.0, 0.0], [0.0, 11.394, 0.0], [0.0, 0.0, 8.383]], "symbols": ["Cd", "S", "Cd", "S", "Cd", "S", "Cd", "S", "Cd", "S", "Cd", "S", "Mg", "S", "Mg", "S", "Cd", "S", "Cd", "S", "Mg", "S", "Cd", "S", "Cd", "S", "Cd", "S", "Mg", "S", "Cd", "S"], "positions_A": [[0.015, 0.005, 1.048], [0.003, 1.4, 3.15], [2.03, 2.897, 3.177], [2.017, 4.241, 1.047], [0.023, -0.001, 5.247], [0.0, 1.409, 7.336], [2.031, 2.894, 7.303], [2.014, 4.355, 5.241], [0.006, 5.764, 1.028], [0.004, 7.053, 3.207], [2.021, 8.571, 3.177], [2.016, 9.855, 0.994], [0.001, 5.719, 5.246], [0.057, 7.106, 7.259], [2.015, 8.55, 7.312], [2.085, 9.943, 5.306], [4.009, 0.023, 1.041], [4.023, 1.346, 3.203], [6.025, 2.895, 3.174], [6.037, 4.258, 1.046], [4.026, 0.009, 5.24], [4.028, 1.354, 7.269], [6.025, 2.893, 7.309], [6.041, 4.36, 5.246], [4.02, 5.767, 1.032], [4.025, 7.038, 3.21], [6.037, 8.553, 3.169], [6.037, 9.91, 1.046], [4.026, 5.718, 5.253], [3.962, 7.095, 7.267], [6.033, 8.541, 7.308], [5.99, 9.992, 5.239]]}}, "second_layer": {"material": "Si0.0625Ge0.9375", "cell": "one special quasirandom structure of 32 atoms", "unstrained_a_by_Vegards_law_A": 5.637, "mean_strain_in_plane_percent": 1.06, "strain_along_growth_axis_percent": -0.46, "mean_tensile_stress_in_plane_GPa": 1.9, "mean_bond_lengths_A": {"Ge–Ge": 2.459, "Si–Ge": 2.421}, "band_gap_eV": {"HSE06": 0.643, "HSE06 with spin–orbit coupling": 0.583}, "HSE06_valleys_above_conduction_edge_eV": {"L": [0.0, 0.0, 0.17, 0.18], "Γ": [0.17], "Δ": [0.31, 0.31, 0.35], "X": [0.5, 0.48, 0.44]}, "splitting_of_top_two_valence_bands_from_its_parents_under_this_strain_eV": 0.093, "small_cells_own_highest_level_above_the_valence_edge_eV": 0.003, "structure_before_relaxing": {"cell_A": [[8.057, 0.0, 0.0], [0.0, 11.394, 0.0], [0.0, 0.0, 7.921]], "symbols": ["Ge", "Si", "Ge", "Ge", "Ge", "Ge", "Ge", "Ge", "Ge", "Ge", "Ge", "Ge", "Ge", "Ge", "Ge", "Si", "Ge", "Ge", "Ge", "Ge", "Ge", "Ge", "Ge", "Ge", "Ge", "Ge", "Ge", "Ge", "Ge", "Ge", "Ge", "Ge"], "positions_A": [[0.0, 0.0, 0.99], [0.0, 1.424, 2.971], [2.014, 2.848, 2.971], [2.014, 4.273, 0.99], [0.0, 0.0, 4.951], [0.0, 1.424, 6.931], [2.014, 2.848, 6.931], [2.014, 4.273, 4.951], [0.0, 5.697, 0.99], [0.0, 7.121, 2.971], [2.014, 8.546, 2.971], [2.014, 9.97, 0.99], [0.0, 5.697, 4.951], [0.0, 7.121, 6.931], [2.014, 8.546, 6.931], [2.014, 9.97, 4.951], [4.028, 0.0, 0.99], [4.028, 1.424, 2.971], [6.043, 2.848, 2.971], [6.043, 4.273, 0.99], [4.028, 0.0, 4.951], [4.028, 1.424, 6.931], [6.043, 2.848, 6.931], [6.043, 4.273, 4.951], [4.028, 5.697, 0.99], [4.028, 7.121, 2.971], [6.043, 8.546, 2.971], [6.043, 9.97, 0.99], [4.028, 5.697, 4.951], [4.028, 7.121, 6.931], [6.043, 8.546, 6.931], [6.043, 9.97, 4.951]]}, "structure_after_relaxing": {"cell_A": [[8.057, 0.0, 0.0], [0.0, 11.394, 0.0], [0.0, 0.0, 7.935]], "symbols": ["Ge", "Si", "Ge", "Ge", "Ge", "Ge", "Ge", "Ge", "Ge", "Ge", "Ge", "Ge", "Ge", "Ge", "Ge", "Si", "Ge", "Ge", "Ge", "Ge", "Ge", "Ge", "Ge", "Ge", "Ge", "Ge", "Ge", "Ge", "Ge", "Ge", "Ge", "Ge"], "positions_A": [[0.0, 0.019, 1.019], [0.004, 1.422, 2.981], [1.986, 2.82, 2.976], [2.009, 4.272, 0.996], [0.028, -0.006, 4.932], [0.005, 1.424, 6.939], [2.014, 2.843, 6.944], [2.01, 4.271, 4.955], [0.005, 5.699, 0.992], [0.004, 7.133, 2.98], [2.014, 8.564, 3.002], [2.01, 9.983, 0.996], [0.0, 5.692, 4.96], [0.004, 7.134, 6.939], [2.01, 8.57, 6.916], [2.01, 9.98, 4.955], [4.028, -0.005, 0.993], [4.024, 1.423, 2.98], [6.071, 2.814, 2.981], [6.048, 4.271, 0.996], [4.0, -0.028, 4.958], [4.024, 1.423, 6.939], [6.043, 2.837, 6.939], [6.047, 4.272, 4.955], [4.024, 5.691, 0.997], [4.024, 7.133, 2.98], [6.043, 8.54, 2.976], [6.047, 9.981, 0.996], [4.028, 5.685, 4.955], [4.024, 7.133, 6.939], [6.047, 8.547, 6.943], [6.046, 9.981, 4.955]]}}, "superlattice_before_relaxing": {"cell_A": [[8.057, 0.0, 0.0], [0.0, 11.394, 0.0], [0.0, 0.0, 32.636]], "symbols": ["Cd", "S", "Cd", "S", "Cd", "S", "Cd", "S", "Cd", "S", "Cd", "S", "Mg", "S", "Mg", "S", "Cd", "S", "Cd", "S", "Mg", "S", "Cd", "S", "Cd", "S", "Cd", "S", "Mg", "S", "Cd", "S", "Cd", "S", "Cd", "S", "Cd", "S", "Cd", "S", "Cd", "S", "Cd", "S", "Mg", "S", "Mg", "S", "Cd", "S", "Cd", "S", "Mg", "S", "Cd", "S", "Cd", "S", "Cd", "S", "Mg", "S", "Cd", "S", "Ge", "Si", "Ge", "Ge", "Ge", "Ge", "Ge", "Ge", "Ge", "Ge", "Ge", "Ge", "Ge", "Ge", "Ge", "Si", "Ge", "Ge", "Ge", "Ge", "Ge", "Ge", "Ge", "Ge", "Ge", "Ge", "Ge", "Ge", "Ge", "Ge", "Ge", "Ge", "Ge", "Si", "Ge", "Ge", "Ge", "Ge", "Ge", "Ge", "Ge", "Ge", "Ge", "Ge", "Ge", "Ge", "Ge", "Si", "Ge", "Ge", "Ge", "Ge", "Ge", "Ge", "Ge", "Ge", "Ge", "Ge", "Ge", "Ge", "Ge", "Ge", "Ge", "Ge"], "positions_A": [[0.015, 0.005, 1.048], [0.003, 1.4, 3.15], [2.03, 2.897, 3.177], [2.017, 4.241, 1.047], [0.023, 11.393, 5.247], [0.0, 1.409, 7.336], [2.031, 2.894, 7.303], [2.014, 4.355, 5.241], [0.006, 5.764, 1.028], [0.004, 7.053, 3.207], [2.021, 8.571, 3.177], [2.016, 9.855, 0.994], [0.001, 5.719, 5.246], [0.057, 7.106, 7.259], [2.015, 8.55, 7.312], [2.085, 9.943, 5.306], [4.009, 0.023, 1.041], [4.023, 1.346, 3.203], [6.025, 2.895, 3.174], [6.037, 4.258, 1.046], [4.026, 0.009, 5.24], [4.028, 1.354, 7.269], [6.025, 2.893, 7.309], [6.041, 4.36, 5.246], [4.02, 5.767, 1.032], [4.025, 7.038, 3.21], [6.037, 8.553, 3.169], [6.037, 9.91, 1.046], [4.026, 5.718, 5.253], [3.962, 7.095, 7.267], [6.033, 8.541, 7.308], [5.99, 9.992, 5.239], [0.015, 0.005, 9.431], [0.003, 1.4, 11.533], [2.03, 2.897, 11.56], [2.017, 4.241, 9.43], [0.023, 11.393, 13.63], [0.0, 1.409, 15.719], [2.031, 2.894, 15.686], [2.014, 4.355, 13.624], [0.006, 5.764, 9.411], [0.004, 7.053, 11.59], [2.021, 8.571, 11.56], [2.016, 9.855, 9.377], [0.001, 5.719, 13.629], [0.057, 7.106, 15.642], [2.015, 8.55, 15.695], [2.085, 9.943, 13.689], [4.009, 0.023, 9.424], [4.023, 1.346, 11.586], [6.025, 2.895, 11.557], [6.037, 4.258, 9.429], [4.026, 0.009, 13.623], [4.028, 1.354, 15.652], [6.025, 2.893, 15.692], [6.041, 4.36, 13.629], [4.02, 5.767, 9.415], [4.025, 7.038, 11.593], [6.037, 8.553, 11.552], [6.037, 9.91, 9.429], [4.026, 5.718, 13.636], [3.962, 7.095, 15.65], [6.033, 8.541, 15.691], [5.99, 9.992, 13.622], [0.0, 0.019, 17.785], [0.004, 1.422, 19.747], [1.986, 2.82, 19.742], [2.009, 4.272, 17.762], [0.028, 11.388, 21.698], [0.005, 1.424, 23.705], [2.014, 2.843, 23.71], [2.01, 4.271, 21.721], [0.005, 5.699, 17.758], [0.004, 7.133, 19.746], [2.014, 8.564, 19.768], [2.01, 9.983, 17.762], [0.0, 5.692, 21.726], [0.004, 7.134, 23.705], [2.01, 8.57, 23.682], [2.01, 9.98, 21.721], [4.028, 11.389, 17.759], [4.024, 1.423, 19.746], [6.071, 2.814, 19.747], [6.048, 4.271, 17.762], [4.0, 11.366, 21.724], [4.024, 1.423, 23.705], [6.043, 2.837, 23.705], [6.047, 4.272, 21.721], [4.024, 5.691, 17.763], [4.024, 7.133, 19.746], [6.043, 8.54, 19.742], [6.047, 9.981, 17.762], [4.028, 5.685, 21.721], [4.024, 7.133, 23.705], [6.047, 8.547, 23.709], [6.046, 9.981, 21.721], [0.0, 0.019, 25.721], [0.004, 1.422, 27.682], [1.986, 2.82, 27.677], [2.009, 4.272, 25.698], [0.028, 11.388, 29.633], [0.005, 1.424, 31.64], [2.014, 2.843, 31.645], [2.01, 4.271, 29.657], [0.005, 5.699, 25.693], [0.004, 7.133, 27.681], [2.014, 8.564, 27.704], [2.01, 9.983, 25.697], [0.0, 5.692, 29.661], [0.004, 7.134, 31.64], [2.01, 8.57, 31.617], [2.01, 9.98, 29.656], [4.028, 11.389, 25.694], [4.024, 1.423, 27.681], [6.071, 2.814, 27.682], [6.048, 4.271, 25.697], [4.0, 11.366, 29.66], [4.024, 1.423, 31.64], [6.043, 2.837, 31.64], [6.047, 4.272, 29.657], [4.024, 5.691, 25.698], [4.024, 7.133, 27.681], [6.043, 8.54, 27.677], [6.047, 9.981, 25.698], [4.028, 5.685, 29.656], [4.024, 7.133, 31.641], [6.047, 8.547, 31.644], [6.046, 9.981, 29.656]]}, "superlattice_after_relaxing": {"cell_A": [[8.057, 0.0, 0.0], [0.0, 11.394, 0.0], [0.0, 0.0, 32.636]], "symbols": ["Cd", "S", "Cd", "S", "Cd", "S", "Cd", "S", "Cd", "S", "Cd", "S", "Mg", "S", "Mg", "S", "Cd", "S", "Cd", "S", "Mg", "S", "Cd", "S", "Cd", "S", "Cd", "S", "Mg", "S", "Cd", "S", "Cd", "S", "Cd", "S", "Cd", "S", "Cd", "S", "Cd", "S", "Cd", "S", "Mg", "S", "Mg", "S", "Cd", "S", "Cd", "S", "Mg", "S", "Cd", "S", "Cd", "S", "Cd", "S", "Mg", "S", "Cd", "S", "Ge", "Si", "Ge", "Ge", "Ge", "Ge", "Ge", "Ge", "Ge", "Ge", "Ge", "Ge", "Ge", "Ge", "Ge", "Si", "Ge", "Ge", "Ge", "Ge", "Ge", "Ge", "Ge", "Ge", "Ge", "Ge", "Ge", "Ge", "Ge", "Ge", "Ge", "Ge", "Ge", "Si", "Ge", "Ge", "Ge", "Ge", "Ge", "Ge", "Ge", "Ge", "Ge", "Ge", "Ge", "Ge", "Ge", "Si", "Ge", "Ge", "Ge", "Ge", "Ge", "Ge", "Ge", "Ge", "Ge", "Ge", "Ge", "Ge", "Ge", "Ge", "Ge", "Ge"], "positions_A": [[0.001, -0.039, 0.959], [0.002, 1.144, 3.212], [2.029, 2.627, 3.146], [2.017, 4.055, 1.007], [0.023, 11.122, 5.294], [0.002, 1.147, 7.373], [2.034, 2.632, 7.281], [2.015, 4.094, 5.22], [0.002, 5.677, 0.987], [0.004, 6.789, 3.279], [2.025, 8.286, 3.149], [2.02, 9.74, 1.014], [0.006, 5.452, 5.299], [0.06, 6.841, 7.297], [2.019, 8.277, 7.306], [2.081, 9.661, 5.295], [4.028, -0.017, 1.01], [4.026, 1.101, 3.303], [6.028, 2.629, 3.157], [6.041, 4.047, 1.002], [4.015, -0.275, 5.296], [4.03, 1.088, 7.304], [6.026, 2.632, 7.286], [6.043, 4.108, 5.231], [4.028, 5.68, 0.961], [4.029, 6.764, 3.262], [6.036, 8.274, 3.125], [6.038, 9.741, 1.016], [4.023, 5.451, 5.295], [3.965, 6.827, 7.299], [6.036, 8.281, 7.277], [5.985, 9.724, 5.204], [0.016, -0.252, 9.476], [0.01, 1.123, 11.594], [2.03, 2.632, 11.536], [2.02, 3.979, 9.414], [0.008, 11.125, 13.714], [-0.002, 1.237, 15.789], [2.044, 2.813, 15.779], [2.018, 4.106, 13.581], [0.008, 5.501, 9.452], [0.006, 6.792, 11.633], [2.021, 8.307, 11.521], [2.017, 9.598, 9.357], [-0.004, 5.433, 13.653], [0.026, 6.883, 15.695], [2.015, 8.342, 15.671], [2.079, 9.68, 13.65], [4.013, -0.238, 9.464], [4.02, 1.078, 11.63], [6.029, 2.615, 11.527], [6.04, 3.992, 9.414], [4.021, -0.265, 13.662], [4.029, 1.161, 15.693], [6.012, 2.816, 15.786], [6.04, 4.095, 13.576], [4.024, 5.505, 9.457], [4.026, 6.78, 11.638], [6.039, 8.289, 11.52], [6.041, 9.648, 9.406], [4.034, 5.441, 13.67], [4.002, 6.876, 15.727], [6.043, 8.498, 15.81], [5.98, 9.729, 13.581], [0.029, 0.134, 17.857], [0.007, 1.69, 19.717], [1.983, 3.082, 19.775], [2.013, 4.431, 17.752], [0.026, 11.642, 21.668], [0.003, 1.682, 23.675], [2.013, 3.1, 23.727], [2.009, 4.527, 21.743], [0.01, 5.832, 17.815], [0.01, 7.421, 19.706], [2.011, 8.858, 19.774], [1.994, 10.067, 17.649], [-0.003, 5.942, 21.678], [0.003, 7.39, 23.665], [2.009, 8.828, 23.688], [2.009, 10.241, 21.733], [3.994, 11.488, 17.798], [4.018, 1.689, 19.684], [6.071, 3.071, 19.764], [6.042, 4.449, 17.75], [4.0, 11.621, 21.677], [4.023, 1.679, 23.667], [6.042, 3.094, 23.72], [6.044, 4.52, 21.735], [4.017, 5.828, 17.846], [4.015, 7.429, 19.717], [6.043, 8.813, 19.768], [6.053, 10.162, 17.75], [4.028, 5.938, 21.678], [4.023, 7.389, 23.667], [6.046, 8.803, 23.725], [6.046, 10.237, 21.744], [0.0, 0.276, 25.688], [0.004, 1.682, 27.64], [1.985, 3.077, 27.697], [2.009, 4.531, 25.714], [0.031, 11.662, 29.579], [0.006, 1.589, 31.63], [2.014, 2.98, 31.573], [2.009, 4.552, 29.677], [0.004, 5.956, 25.657], [0.003, 7.388, 27.644], [2.014, 8.815, 27.724], [2.009, 10.237, 25.709], [-0.0, 5.965, 29.626], [0.007, 7.309, 31.653], [2.01, 8.711, 31.539], [2.009, 10.264, 29.668], [4.027, 11.645, 25.66], [4.023, 1.681, 27.645], [6.071, 3.07, 27.701], [6.046, 4.53, 25.711], [3.998, 11.639, 29.624], [4.022, 1.589, 31.658], [6.043, 2.968, 31.564], [6.047, 4.55, 29.678], [4.023, 5.95, 25.661], [4.024, 7.388, 27.64], [6.042, 8.796, 27.701], [6.047, 10.238, 25.714], [4.028, 5.955, 29.613], [4.021, 7.314, 31.633], [6.045, 8.687, 31.564], [6.047, 10.269, 29.675]]}, "run_times": ["r²SCAN+rVV10 relaxation of a strained layer in VASP, 2 runs (32 atoms): 2,861 to 2,970 s each on 16 vCPUs (AMD EPYC).", "r²SCAN and HSE06 levels of a strained layer in VASP, 2 runs (32 atoms): 1,603 to 3,344 s each on 16 vCPUs (AMD EPYC).", "r²SCAN levels of a strained layer, without and with spin–orbit coupling, in VASP, 2 runs (32 atoms): 684 to 1,552 s each on 16 vCPUs (AMD EPYC).", "r²SCAN relaxation of the superlattice in VASP, 2 runs (128 atoms): 2,178 to 4,430 s each on 60 vCPUs (AMD EPYC)."]}